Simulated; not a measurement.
{"formula": "SrTiO3", "space_group": "R-3", "property": "effective masses", "method": {"name": "r²SCAN without spin–orbit coupling or phonons, as the bare bands' conductivity masses, averaged over each edge's carriers at 300 K", "program": "The DFT code and BoltzTraP2 26.3.1"}, "notes": ["A carrier's mass is the harmonic mean over directions.", "The distance to the next band is the least at one k-point, among the states within 0.1 eV of the edge.", "Coordinates of k are in the reciprocal axes of the conventional cell.", "The remaining notes are on the crystal's structure and ground state.", "In a wide-gap oxide of Ti, V, Nb, Ta, Mo or W, the gap in r²SCAN is typically 0 to 15% below the measured edge of absorption, by our tests."], "caution": "Some of these results are doubtful; see the notes after them.", "values": {"electron_mass_mₑ": 6.1, "electron_masses_by_direction_mₑ": {"in the ab plane": 4.6, "along c": 18}, "electron_density_of_states_mass_mₑ": 16, "effective_density_of_conduction_states_at_300_K_per_cm3": 1.7e+21, "conduction_bottom_at": "zone-boundary point k = (0, 0.5, 1)", "distance_to_the_next_conduction_band_eV": 0.06, "hole_mass_mₑ": 4.4, "hole_masses_by_direction_mₑ": {"in the ab plane": 3.9, "along c": 6.0}, "hole_density_of_states_mass_mₑ": 16, "effective_density_of_valence_states_at_300_K_per_cm3": 1.7e+21, "valence_top_at": "near k = (0.02, 0.34, 0.87)", "distance_to_the_next_valence_band_eV": 0.0}, "measured": ["Measured on SrTiO3 (Pm-3m): electron mass 1.5 mₑ (a cyclotron mass, at a low temperature, by quantum oscillations, on electron-doped single crystals).", "Measured on SrTiO3 (phase not stated): electron mass 4.9 m_e (5.3e+20 carriers per cm³, 4.2 K, density-of-states, all ellipsoids, n-type hydrogen-reduced, magnetic susceptibility).", "Measured on SrTiO3 (phase not stated): electron mass 5.1 m_e (7.5e+19 carriers per cm³, 4.2 K, density-of-states, all ellipsoids, n-type hydrogen-reduced, magnetic susceptibility).", "Measured on SrTiO3 (Pm-3m): electron mass 1.8 mₑ (roughly, a density-of-states mass, at light doping, below 9 K, from the electronic specific heat, on Nb-doped single crystals)."], "structure": {"cell": {"a": 5.378, "c": 15.838}, "sites": [["Sr", "6c", 0, 0, 0.131], ["Ti", "6c", 0, 0, 0.3468], ["O", "18f", 0.007, 0.4199, 0.9276]], "relaxed_in": "r²SCAN", "starting_structure": "a calculated one from the Open Quantum Materials Database"}, "ground_state": {"method": "r²SCAN", "program": "dft", "energy_above_hull_meV_per_atom": 126, "magnetic_order": "none"}, "notes_on_the_results": {"notes": ["The remaining notes are on the crystal's structure and ground state.", "The crystal lies 126 meV per atom above another structure of this formula, one from the Materials Project in space group I4/mcm."], "on_the_method": {"known_error": "We have no test on bands as narrow as its electrons' and holes', whose masses depend strongly on the functional, and whose real carriers often hop as small polarons."}}, "run_times": {"this_property": ["r²SCAN single point with band energies, 2 runs (10 atoms, 81 k-points): 5 s (bands at 1 k-point) and 8 s (bands at 74 k-points) on 4 vCPUs (AMD EPYC).", "r²SCAN single point with band energies, 4 runs (10 atoms, 81 k-points): from 8 s (bands at 279 k-points) to 12 s (bands at 320 k-points) on 16 vCPUs (AMD EPYC), summing to 40 s.", "BoltzTraP2, band interpolation and Boltzmann transport (10 atoms, 8 bands, 597 irreducible k-points): 10 s on 4 vCPUs (AMD EPYC).", "Together these used 12 vCPU-minutes."]}}